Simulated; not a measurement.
{"material": "amorphous B₆₂Ti₁₇Si₁₅Al₆ oxide", "family": "silicate glasses and oxynitrides", "design": {"base": "B", "second": "Al", "second_percent": 6, "third": "Si", "third_percent": 15, "fourth": "Ti", "fourth_percent": 17, "nitrogen": 0}, "nominal_atomic_percent": {"Al": 2.26, "B": 23.31, "O": 62.41, "Si": 5.64, "Ti": 6.39}, "method": "One cell of this glass, which learned potentials quenched from the melt and DFT then relaxed. One cell's values scatter about the glass's. Springs kept the hot anions from pairing. So fast a quench leaves more disorder than a real glass has, and the composition may really crystallise or unmix. VASP then calculated the cells in r²SCAN+rVV10 at one k-point, without spin. A cell counts as relaxed if no force is over 0.15 eV/Å. A learned potential proposes how the ions follow a strain or a field, and directions in which it slides are pinned. That can leave one cell's modulus a fifth too high. The moduli are Voigt's averages, an upper bound. Neighbours are counted within 1.32 times the cation's usual distance to its three nearest anions, and their means are over the cations. The mean bond length averages each kind of bond's median. The formation energy is from the elements' crystals and molecules, whose runs had their own cutoff and k-meshes, with no correction. The electrons' responses are plain r²SCAN's. The spectrum is of independent electrons on a finer mesh, with the empty bands raised by HSE06's shift. Tauc's line is fitted where α is 30,000 to 200,000 per cm, and no gap is given where it ends well below the cells' lowest transitions. The index is at 633 nm, from ε∞ in a finite field, with that spectrum's dispersion.", "check_against_measurements": {"summary": "Against measurements on dense films and bulk glasses of oxides and oxynitrides, this method's mean error, and its root-mean-square error in a change, were: density 1% low and 5% (45 cases); Young's modulus 18% low and 21% (29 cases); index 1% high and 3% (34 cases); dielectric constant κ 3% low and 37% (76 cases); Tauc gap 13% low and 23% (31 cases, and 1 with no value). Over amorphous materials of all sorts, they were 1% high and 2% for 50 bond lengths, and 1% high and 13% for 53 coordination numbers. No formation energy or thermal conductivity was compared.", "properties": {"density": {"bar": "met", "least_change_taken_as_resolved": "12%"}, "Young's modulus": {"bar": "missed, with an error in a change of 21% (23% among films), against a bar of 11% and 64% for predicting no change", "least_change_taken_as_resolved": "26%"}, "refractive index": {"bar": "missed, with an error in a change of 4.1% among films, against a bar of 3.5% and 19% for predicting no change", "least_change_taken_as_resolved": "7%"}, "dielectric constant κ": {"bar": "missed, with an error in a change of 37% (45% among films), against a bar of 15% and 90% for predicting no change", "least_change_taken_as_resolved": "57%"}, "Tauc gap": {"bar": "missed, with an error in a change of 23%, against a bar of 9% and 39% for predicting no change", "least_change_taken_as_resolved": "26%"}, "mean bond length": {"bar": "missed, with an error in a change of 2.7% among films, against a bar of 2% and 22% for predicting no change", "least_change_taken_as_resolved": "4%"}, "mean coordination number": {"bar": "missed, with an error in a change of 13% (15% among films), against a bar of 10% and 69% for predicting no change", "least_change_taken_as_resolved": "17%"}}}, "atoms_in_the_cell": {"Al": 2, "B": 24, "O": 63, "Si": 6, "Ti": 6}, "density_g_per_cm3": 2.251, "youngs_modulus_gpa": 39.753, "mean_coordination": 3.5, "mean_bond_length_angstrom": 1.535, "formation_energy_ev_per_atom": -2.75, "bulk_modulus_gpa": 24.483, "shear_modulus_gpa": 16.168, "failures": [], "structure_from_the_learned_potential": {"cubic_cell_side_angstrom": 10.951, "positions_angstrom": {"Al": [[4.318, 0.499, 2.47], [1.171, 9.933, 5.463]], "B": [[3.948, 4.757, 7.782], [7.023, 9.133, 9.127], [8.557, 0.522, 1.911], [2.043, 7.018, 5.309], [9.286, 5.07, 0.961], [0.061, 9.703, 8.07], [5.258, 5.354, 5.818], [3.73, 9.794, 8.923], [8.049, 9.797, 0.284], [1.632, 2.162, 10.403], [6.418, 7.442, 5.6], [6.083, 7.106, 9.676], [5.168, 8.668, 2.232], [7.604, 5.017, 10.103], [1.253, 6.371, 0.18], [9.053, 4.76, 6.966], [3.587, 3.713, 10.061], [10.168, 4.759, 4.775], [4.961, 4.489, 1.07], [0.492, 4.057, 0.572], [8.572, 7.113, 6.628], [9.916, 0.076, 3.952], [9.121, 2.511, 4.315], [3.148, 8.564, 6.803]], "O": [[5.635, 1.59, 2.418], [0.071, 7.024, 0.328], [7.543, 7.894, 6.187], [4.035, 4.612, 9.131], [10.35, 5.956, 4.131], [8.389, 1.871, 1.776], [4.839, 7.319, 10.148], [1.519, 0.822, 10.209], [1.363, 5.004, 0.107], [0.711, 2.752, 0.277], [4.064, 8.317, 1.534], [3.124, 9.586, 5.813], [10.548, 9.925, 4.551], [10.406, 4.429, 1.372], [2.863, 4.396, 7.027], [2.02, 5.729, 4.85], [5.458, 8.331, 5.206], [10.012, 3.555, 4.16], [9.577, 10.887, 2.631], [6.246, 2.296, 7.709], [2.395, 3.084, 4.699], [9.818, 7.564, 6.288], [6.913, 6.181, 10.245], [2.404, 7.072, 0.061], [2.855, 7.295, 6.376], [7.654, 10.632, 1.327], [0.956, 9.467, 7.122], [7.658, 10.038, 8.31], [3.062, 9.684, 10.089], [7.774, 2.788, 4.191], [9.585, 1.238, 4.599], [8.38, 5.924, 7.288], [6.54, 7.942, 8.671], [4.258, 3.586, 0.298], [8.815, 8.537, 0.764], [6.258, 6.115, 5.31], [3.74, 0.697, 4.136], [10.166, 10.8, 8.017], [0.982, 9.7, 0.736], [8.802, 8.08, 3.552], [10.924, 8.828, 9.145], [1.431, 0.682, 5.246], [4.532, 10.866, 8.652], [8.382, 1.576, 9.045], [1.268, 8.036, 4.759], [5.781, 10.945, 5.958], [8.866, 4.877, 10.617], [4.45, 4.67, 4.961], [4.416, 5.73, 1.278], [3.619, 8.75, 8.034], [5.062, 9.855, 2.973], [9.174, 10.383, 10.416], [6.275, 7.903, 2.242], [2.608, 2.833, 9.733], [3.613, 1.681, 6.526], [6.126, 4.153, 1.677], [8.602, 3.559, 7.405], [5.063, 5.316, 7.18], [3.107, 0.313, 1.301], [8.522, 5.786, 1.835], [6.936, 9.365, 10.468], [7.049, 3.939, 9.49], [10.139, 4.788, 6.157]], "Si": [[2.209, 10.611, 0.159], [7.582, 2.845, 8.429], [3.942, 7.054, 0.505], [2.892, 4.453, 5.39], [8.846, 0.043, 8.919], [2.736, 1.549, 5.149]], "Ti": [[10.6, 8.794, 10.898], [6.947, 2.719, 2.524], [4.759, 9.961, 4.915], [10.271, 7.741, 4.56], [8.028, 7.494, 2.079], [5.07, 1.002, 7.304]]}}, "structure_relaxed_by_dft": {"cubic_cell_side_angstrom": 10.944, "positions_angstrom": {"Al": [[4.34, 0.508, 2.493], [1.172, 9.919, 5.424]], "B": [[3.99, 4.768, 7.742], [6.972, 9.127, 9.133], [8.523, 0.577, 1.895], [2.026, 6.995, 5.279], [9.277, 5.064, 0.944], [0.076, 9.692, 8.041], [5.322, 5.337, 5.77], [3.74, 9.743, 8.944], [8.058, 9.789, 0.293], [1.66, 2.15, 10.353], [6.44, 7.413, 5.586], [6.016, 7.103, 9.663], [5.162, 8.652, 2.244], [7.56, 5.013, 10.088], [1.2, 6.373, 0.142], [9.046, 4.79, 7.0], [3.622, 3.711, 10.018], [10.155, 4.778, 4.777], [4.947, 4.494, 1.082], [0.48, 4.046, 0.497], [8.569, 7.138, 6.67], [9.892, 0.089, 3.938], [9.093, 2.523, 4.349], [3.088, 8.539, 6.809]], "O": [[5.638, 1.623, 2.481], [0.006, 7.018, 0.283], [7.521, 7.898, 6.227], [4.067, 4.621, 9.093], [10.365, 5.972, 4.123], [8.355, 1.937, 1.816], [4.787, 7.297, 10.182], [1.567, 0.8, 10.18], [1.315, 5.009, 10.939], [0.717, 2.737, 0.214], [4.036, 8.294, 1.587], [3.121, 9.552, 5.799], [10.544, 9.926, 4.51], [10.4, 4.405, 1.323], [2.907, 4.406, 6.982], [2.043, 5.711, 4.797], [5.432, 8.253, 5.182], [9.982, 3.57, 4.175], [9.523, 10.902, 2.619], [6.275, 2.252, 7.69], [2.45, 3.058, 4.693], [9.81, 7.592, 6.297], [6.879, 6.184, 10.188], [2.35, 7.085, 0.121], [2.796, 7.269, 6.377], [7.634, 10.718, 1.246], [0.961, 9.453, 7.079], [7.583, 10.071, 8.331], [3.112, 9.669, 10.137], [7.742, 2.809, 4.264], [9.571, 1.243, 4.603], [8.397, 5.96, 7.363], [6.425, 7.972, 8.654], [4.284, 3.599, 0.269], [8.848, 8.591, 0.86], [6.353, 6.077, 5.272], [3.747, 0.67, 4.148], [10.121, 10.748, 7.964], [0.993, 9.707, 0.766], [8.733, 8.059, 3.626], [0.057, 8.867, 9.155], [1.439, 0.676, 5.255], [4.594, 10.773, 8.644], [8.406, 1.577, 9.05], [1.259, 8.024, 4.725], [5.783, 10.882, 5.947], [8.82, 4.873, 10.608], [4.491, 4.677, 4.909], [4.353, 5.711, 1.322], [3.533, 8.721, 8.051], [5.082, 9.852, 2.973], [9.183, 10.34, 10.38], [6.278, 7.899, 2.226], [2.644, 2.825, 9.698], [3.641, 1.63, 6.547], [6.126, 4.188, 1.689], [8.602, 3.583, 7.43], [5.111, 5.32, 7.132], [3.125, 0.335, 1.324], [8.544, 5.795, 1.842], [6.968, 9.275, 10.489], [7.012, 3.914, 9.493], [10.111, 4.838, 6.158]], "Si": [[2.236, 10.606, 0.181], [7.584, 2.838, 8.436], [3.89, 7.039, 0.546], [2.931, 4.45, 5.345], [8.829, 0.034, 8.898], [2.761, 1.525, 5.165]], "Ti": [[10.614, 8.816, 10.892], [6.931, 2.777, 2.582], [4.756, 9.898, 4.912], [10.253, 7.745, 4.565], [8.032, 7.496, 2.101], [5.107, 0.942, 7.31]]}}, "run_times": ["melt and quench on the learned potential PET-MAD-S 1.6 (with VASP's single points, to correct its pressure), 6 runs (101 to 104 atoms): 3,591 to 6,326 s each on 4 vCPUs (AMD EPYC, Intel Xeon).", "r²SCAN+rVV10 relaxation in VASP, 6 runs (101 to 104 atoms): 504 to 2,031 s each on 16 vCPUs (AMD EPYC, Intel Xeon).", "r²SCAN response to a field in VASP, 4 runs (101 to 104 atoms): 1,007 to 2,326 s each on 16 vCPUs (AMD EPYC, Intel Xeon).", "r²SCAN response to a field in VASP (again, by damped steps, as the Born charges had missed their sum rule), 2 runs (101 atoms): 1,966 to 2,981 s each on 16 vCPUs (AMD EPYC).", "r²SCAN+rVV10 force constants in VASP, 3 runs (101 to 104 atoms): 854 to 1,321 s each on 16 vCPUs (AMD EPYC).", "r²SCAN+rVV10 elastic constants in VASP, 5 runs (101 to 104 atoms): 818 to 1,659 s each on 16 vCPUs (AMD EPYC, Intel Xeon).", "HSE06 levels in VASP, 4 runs (101 to 104 atoms): 92 to 183 s each on 16 vCPUs (AMD EPYC, Intel Xeon).", "r²SCAN optical spectrum in VASP, 4 runs (101 to 104 atoms): 541 to 846 s each on 16 vCPUs (AMD EPYC, Intel Xeon).", "r²SCAN+rVV10 elastic constants in VASP, with no result: 1,307 s on 16 vCPUs (AMD EPYC).", "r²SCAN response to a field in VASP (again, by damped steps, as the Born charges had missed their sum rule), with no result: 2,835 s on 16 vCPUs (AMD EPYC)."]}